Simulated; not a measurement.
{"formula": "ZrSe3", "space_group": "P2_1/m", "property": "point defect", "of": {"defect": "O on Se's site", "site": ["Se", "2e", 0.737, 0.25, 0.4456]}, "method": {"name": "HSE06 supercell at one k-point, with the atoms held where r²SCAN+rVV10 left them after a search in PBEsol, and corrected for its size", "program": "VASP 6.6.1, with our DFT code for the band gap and the permittivities, and pydefect 0.10.1 for the correction", "known_error": "This sort of defect wasn't checked systematically, but donors' levels deeper than 0.1 eV were 0.3 eV from measured ones on average, and anion vacancies' 0.5 eV."}, "notes": ["Charges from +2 to −4 were calculated, in a supercell of 48 atoms whose images lie 10.3 Å apart. There, at one mean-value k-point, away from Γ, VASP relaxed 26 defect structures with PBEsol, and then, with r²SCAN+rVV10, the best at each charge that the defect held. A relaxation stops, often at its first step in the second functional, once it is predicted to gain under 4 meV more in the first or 8 meV in the second, and that gain is counted. One that runs out of steps may have up to 50 meV left. The size correction (after Kumagai and Oba) uses a static permittivity of 6.9 to 17.4 by axis. Of three sites it is on the one that is lowest at a charge of 0, by 0.27 and 0.28 eV in PBEsol. Its other charges were started only there, and on another site its levels may differ.", "An electron that might trap itself beside it wasn't sought. Only the nearest neighbours are listed, so longer bonds may be left out."], "caution": "The crystal's structure or ground state is in some doubt; see the notes after the results.", "values": {"host_band_gap_eV": 1.04, "stable_charges": [0], "transition_levels": []}, "structure": {"cell": {"a": 5.438, "b": 3.762, "c": 9.494, "beta": 97.56}, "sites": [["Zr", "2e", 0.2144, 0.25, 0.3435], ["Se", "2e", 0.0446, 0.25, 0.8267], ["Se", "2e", 0.6141, 0.25, 0.8326], ["Se", "2e", 0.737, 0.25, 0.4456]], "relaxed_in": "r²SCAN+rVV10", "starting_structure": "a measured one from the Crystallography Open Database"}, "ground_state": {"method": "r²SCAN+rVV10", "program": "our DFT code", "energy_above_hull_meV_per_atom": 0, "magnetic_order": "none"}, "notes_on_the_results": {"notes": ["VASP then ran HSE06 on two of the defect's structures and on the perfect cell, with the atoms held. Those are the states that were stable in r²SCAN or might become so, and the hybrid hasn't tested any other charge. The valence-band top is the perfect cell's highest level, moved by r²SCAN's step from its k-point to the true top, and the gap of 1.0 eV is HSE06's by our DFT code.", "The defect is neutral at every Fermi level, with no level found in the gap. No positive state was found to be stable in the gap. No negative state was found to be stable in the gap (though the crossing (0/−1) lies only 0.35 eV inside the conduction band).", "Counting from the valence-band top, the study from r²SCAN+rVV10's energies, in the same gap, has no level in the gap.", "At a charge of 0, it has 3 Zr at 2.11 to 2.45 Å, where Se had 4 Zr at 2.73 to 2.89 Å, and lies 0.8 Å off the site.", "The remaining notes are on the crystal's structure and ground state.", "At its size, the gap in r²SCAN+rVV10 is typically 20 to 40% too narrow, by our tests, and can be under half the real one."]}, "run_times": {"this_property": ["Our DFT code, r²SCAN single point, 2 runs (8 atoms): 15 s (48 k-points) and 20 s (210 k-points) on 4 vCPUs (Intel Xeon).", "Our DFT code, r²SCAN single point with band energies (8 atoms, 120 k-points, bands at 191 k-points): 21 s on 16 vCPUs (Intel Xeon).", "Our DFT code, r²SCAN single point with band energies, 4 runs (8 atoms, 120 k-points): from 7 s (bands at 4 k-points) to 17 s (bands at 29 k-points) on 4 vCPUs, summing to 49 s.", "Our DFT code, HSE06 single point with band energies (8 atoms, 80 k-points, bands at 4 k-points): 56 s on 16 vCPUs (AMD EPYC).", "Our DFT code, r²SCAN DFPT Γ-point phonons, permittivity and Born charges with their ground state (8 atoms, 120 k-points, 480-point k-mesh for the density and further k-points of its own for the field's response): 7.6 min on 16 vCPUs (Intel Xeon).", "pydefect, finite-size charge corrections, 27 runs: 2 to 4 s each on 4 vCPUs, summing to 79 s.", "Its runs, timed or not, include those on the perfect crystal, and the semilocal search for the defect's structures."]}}